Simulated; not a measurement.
{"formula": "SrY2F8", "space_group": "C2/m", "property": "vacancy", "of": {"defect": "F vacancy", "site": ["F", "8j", 0.1887, 0.1354, 0.5723], "charge": 0}, "method": {"name": "r²SCAN supercell, relaxed in a fixed cell", "program": "dft", "known_error": "In 25 pure metals the vacancy's energy was 0.3 eV from the measured one on average and up to 1.1 eV off, and five vacancies other than O's in compounds with a gap were 0.2 to 1.1 eV too low; no alloy or metallic compound was checked, and of magnetic compounds only two oxides, whose O vacancies were 0.3 and 0.9 eV too high."}, "notes": ["It is in a supercell of 77 atoms that repeats every 10.2 Å.", "In the compound the chemical potential of F is at most its element's, and wherever it is lower, the vacancy costs less by as much.", "Only the neutral defect was calculated, though in a crystal with a gap a charged one may cost less.", "An element's sites are numbered in the order in which the structure lists them.", "The remaining notes are on the crystal's structure and ground state.", "The gap of a halide in r²SCAN is typically 25 to 35% too narrow, by our tests."], "structure": {"cell": {"a": 6.891, "b": 10.237, "c": 4.203, "beta": 101.83}, "sites": [["Sr", "2a", 0, 0, 0], ["Y", "4h", 0, 0.3219, 0.5], ["F", "4g", 0, 0.2472, 0], ["F", "4i", 0.3794, 0, 0.2063], ["F", "8j", 0.1887, 0.1354, 0.5723]], "relaxed_in": "r²SCAN", "starting_structure": "a calculated one, made by putting other elements into a structure from the Materials Project or the Crystallography Open Database and relaxing it with the learned potential PET-OMat"}, "values": {"formation_energy_with_its_atom_put_in_its_element_eV": 6.86, "the_same_with_no_atom_moved_eV": 6.9, "element_as": "F₂ molecules", "change_of_net_moment_muB": 1.0}, "ground_state": {"method": "r²SCAN", "program": "dft", "energy_above_hull_meV_per_atom": 22, "magnetic_order": "none"}, "notes_on_the_results": {"notes": ["Of the sites that DFT relaxed, the cheapest is F3.", "Relaxing moves the nearest atoms: 2 Y by 0.01 Å inwards on average; 4 F by between 0.09 Å inwards and 0.04 Å outwards.", "The crystal's gap in r²SCAN is 7.90 eV, and the vacancy leaves 1.0 electrons in it, about 5.8 eV above the valence band, and 1.0 empty states in it, about 7.5 eV above the valence band.", "A learned potential (PET-OMat) gave DFT its first guesses, and found no other low minimum by pushing the atoms around this vacancy. Also relaxed: F2, 0.06 eV higher (its largest move is F's 0.11 Å and its highest filled level lies about 5.8 eV above the valence band); F1, 0.07 eV higher (its largest move is F's 0.12 Å and its highest filled level lies about 5.5 eV above the valence band)."]}, "run_times": {"this_property": ["The learned potential PET-OMat, relaxations of a supercell with a vacancy (76 atoms, 3 defect positions): 90 s on 16 vCPUs (AMD EPYC).", "r²SCAN relaxation in a fixed cell, 7 runs (9 k-points): from 27 s (76 atoms, 6 steps) to 62 s (76 atoms, spin-polarised, 5 steps) on 16 vCPUs (AMD EPYC), summing to 5.0 min.", "r²SCAN single point, 12 runs (76 atoms, spin-polarised): from 27 s (9 k-points) to 83 s (18 k-points) on 16 vCPUs (AMD EPYC), summing to 8.1 min.", "r²SCAN single point, 2 runs (11 atoms): 5 s (63 k-points) and 8 s (126 k-points) on 4 vCPUs (AMD EPYC).", "Together these used 3.9 vCPU-hours.", "Its runs, timed or not, include those on the perfect crystal, but not any shared ones behind its element's energy."]}}